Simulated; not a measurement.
{"formula": "CuCrV4O12", "space_group": "C2", "property": "relaxed structure and formation energy", "method": {"name": "r²SCAN+U (U = 1 eV on Cr and 1 eV on V)", "program": "dft", "known_error": "On oxides and halides with a U in our tests, it missed measured formation enthalpies by 0.03 eV per atom and volumes by 1% on average. Its competing phases and elements may have used any of our builds. Put on one zero, their energies agreed within 0.13 meV per atom in nine of ten, but about one magnetic run in fifty ended in another state."}, "notes": ["A learned potential took the relaxation's first steps, and DFT finished it. No distortion of lower symmetry was looked for, except any that an order of spins or orbitals brings, so the crystal may be unstable against one.", "The hull is built from a list of measured and predicted phases of these elements, in the same method. Most of those were relaxed by a learned potential and then loosely by DFT, which in a few left the potential's cell as it was.", "The energies of the metals with a U, and of O₂, F₂ and Cl₂, each have a shift that is fitted to measured formation enthalpies.", "A label such as V1 counts that element's sites, in the structure's order.", "The formation energy is relative to fcc Cu, Cr's fitted energy, V's fitted energy and O₂'s fitted energy.", "Our list of phases has no other structure of this formula, so none was compared.", "The relaxed crystal is itself among the listed phases, one from the Materials Project.", "r²SCAN binds monovalent Cu in oxides too weakly against divalent Cu and the metal, by about 0.1 eV for each Cu atom in our test against measurement. So it makes Cu₂O unstable against CuO and Cu, though the real one is stable.", "In our tests on oxides, the gap in r²SCAN with a U missed measured ones by 0.5 eV on average, and was about as often too wide as too narrow.", "r²SCAN+U can choose the wrong magnetic order, or give one to a crystal that really has none."], "caution": "Some of these results are doubtful; see the notes after them.", "values": {"formation_energy_eV_per_atom": -2.178, "energy_above_hull_meV_per_atom": 26, "band_gap_eV": 0.63, "gap_is_direct": false, "least_direct_gap_eV": 0.69, "density_g_per_cm3": 3.61, "volume_Å3_per_atom": 13.08, "magnetic_order": "ferromagnetic", "kind_of_order_is_decided_in_this_method": false, "net_moment_μB_per_formula_unit": 3.0, "dimensions_of_bonding": 3, "is_polar": true, "nearest_neighbours_Å": {"V–O": 1.64, "Cr–O": 1.95, "Cu–O": 1.98}, "neighbours": {"Cu": "6 O (2 at 1.98, 2 at 2.13 and 2 at 2.34 Å) [CuO₆ octahedron, uneven bonds, angles 74 to 104°]", "Cr": "6 O (2 at 1.95 and 4 at 2.00 Å) [CrO₆ octahedron, angles 85 to 94°]", "V1 and V2": "4 O at 1.64 to 1.78 Å [VO₄ tetrahedron]", "O1 and O2": "1 V at 1.68 to 1.71 Å, 1 Cr at 2.00 Å and 1 Cu at 2.13 to 2.34 Å", "O3 and O5": "2 V at 1.75 to 1.78 Å (135 to 145° apart)", "O4": "1 V at 1.68 Å and 1 Cr at 1.95 Å (V–O–Cr 151°)", "O6": "1 V at 1.64 Å and 1 Cu at 1.98 Å (V–O–Cu 145°)"}, "shortest_distances_of_other_pairs_Å": {"V–V": 3.26, "Cu–Cr": 3.26, "Cr–V": 3.3, "Cu–V": 3.3}, "lowest_mixture_of_other_formulas": [{"formula": "Cr2V4O13", "space_group": "P2_1/c", "share_of_atoms": 0.528, "formation_energy_eV_per_atom": -2.358, "structure_is_from": "the Materials Project"}, {"formula": "Cu2V2O7", "space_group": "C2/c", "share_of_atoms": 0.306, "formation_energy_eV_per_atom": -1.796, "structure_is_from": "the Materials Project"}, {"formula": "VO2", "space_group": "P2_1/c", "share_of_atoms": 0.167, "formation_energy_eV_per_atom": -2.465, "structure_is_from": "our own calculations"}], "energy_above_that_mixture_meV_per_atom": 26}, "structure": {"cell": {"a": 9.846, "b": 8.798, "c": 5.788, "beta": 110.06}, "sites": [["Cu", "2a", 0, 0.0016, 0], ["Cr", "2b", 0, 0.1724, 0.5], ["V", "4c", 0.1987, 0.5019, 0.4851], ["V", "4c", 0.208, 0.6852, 0.0015], ["O", "4c", 0.1083, 0.1688, 0.8624], ["O", "4c", 0.1198, 0.0089, 0.4262], ["O", "4c", 0.1302, 0.5874, 0.195], ["O", "4c", 0.1377, 0.323, 0.4676], ["O", "4c", 0.1474, 0.6077, 0.6985], ["O", "4c", 0.1561, 0.8627, 0.9869]], "relaxed_in": "r²SCAN+U (U = 1 eV on Cr and 1 eV on V)", "before_relaxation": {"source": "a calculated one from the Alexandria database", "space_group": "C2", "cell": {"a": 10.035, "b": 8.988, "c": 5.906, "beta": 110}, "sites": [["Cu", "2a", 0, 0, 0], ["Cr", "2b", 0, 0.1734, 0.5], ["V", "4c", 0.199, 0.5027, 0.4866], ["V", "4c", 0.208, 0.6843, 0.0025], ["O", "4c", 0.1083, 0.1673, 0.8621], ["O", "4c", 0.1195, 0.0105, 0.4248], ["O", "4c", 0.1311, 0.5857, 0.1955], ["O", "4c", 0.1381, 0.3243, 0.4696], ["O", "4c", 0.1482, 0.6091, 0.6992], ["O", "4c", 0.1544, 0.8609, 0.9913]]}}, "notes_on_the_results": {"notes": ["Through its 6 O, Cu shares edges with 2 Cr, and corners with 6 V. Through its 6 O, Cr shares edges with 2 Cu, and corners with 6 V. Through its 4 O, V1 shares corners with 1 Cu, 2 Cr and 2 V (V–O–V 135 to 145°). Through its 4 O, V2 shares corners with 2 Cu, 1 Cr and 2 V (V–O–V 135 to 145°).", "The magnetic order is undecided, since the lowest states are too close to rank with confidence.", "The gap depends on the order: in r²SCAN+U and on the same k-points, another state, with opposed spins and no net moment, has a gap that is 0.11 eV wider.", "Occupations of the d shells' natural orbitals, out of 1 for each spin, with U = 1 eV on Cr and 1 eV on V: Cr, majority 0.97, 0.96 × 2, 0.29 × 2 and minority 0.23 × 2, 0.09 × 3; V1, majority 0.37, 0.34 × 2, 0.31, 0.29 and minority 0.35, 0.33, 0.31, 0.29, 0.28; V2, majority 0.37, 0.36, 0.34, 0.32, 0.26 and minority 0.36, 0.34, 0.32, 0.30, 0.25.", "The band gap is indirect, from the zone-boundary point k = (1, 0, −0.5) to a point near k = (0.09, 0, −0.35). Both edges of the gap belong to the majority spin. The least direct gap within one spin lies at the zone-boundary point k = (0.5, 0.5, −0.5). Here k is in the reciprocal axes of the conventional cell."]}, "run_times": {"relaxation_and_ground_state": ["The learned potential PET-OMat, first guess at the structure, which DFT may not use (18 atoms): 13 s on 4 vCPUs (AMD EPYC).", "r²SCAN+U single point, 2 runs (18 atoms): 17 s (75 k-points, light settings) and 25 s (36 k-points, spin-polarised) on 4 vCPUs (AMD EPYC).", "r²SCAN+U single point, 13 runs (spin-polarised): from 13 s (18 atoms, 80 k-points, light settings) to 50 s (36 atoms, 48 k-points, light settings) on 16 vCPUs (AMD EPYC), summing to 6.5 min.", "r²SCAN+U relaxation (18 atoms, 75 k-points, spin-polarised, 7 steps): 37 s on 16 vCPUs (AMD EPYC).", "r²SCAN+U single point with band energies, 2 runs (18 atoms, 168 k-points, spin-polarised): 42 s (bands at 38 k-points) and 65 s (bands at 175 k-points) on 16 vCPUs (AMD EPYC).", "Together these used 2.4 vCPU-hours."]}}